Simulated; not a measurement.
{"formula": "ScNbO4", "space_group": "P2/c", "property": "Bader charges", "method": {"name": "r²SCAN, with Bader's analysis of the density", "program": "our DFT code", "known_error": "In our tests on over 100 crystals, our DFT code's and VASP's mean charges of an element differed by 0.01 e in the median, and by about 0.3 e at most, in perchlorates, where our DFT code's match a calculation with all the electrons."}, "notes": ["A Bader charge is not an oxidation state: in a salt it's usually smaller, and in an alloy it also counts how the atoms share the space.", "Our own script averages the atoms' charges, and gives any maximum of the density on a bond between two like atoms of a non-metal or metalloid to those atoms.", "The remaining notes are on the crystal's structure and ground state.", "In a wide-gap oxide of Ti, V, Nb, Ta, Mo or W, the gap in r²SCAN is typically 0 to 15% below the measured edge of absorption, by our tests."], "values": {"mean_charges_e": {"Sc": 2.16, "Nb": 2.88, "O": -1.26}, "mean_basin_volumes_Å3": {"Sc": 8.5, "Nb": 9.1, "O": 13.1}}, "structure": {"cell": {"a": 4.822, "b": 5.688, "c": 5.092, "beta": 91.07}, "sites": [["Sc", "2e", 0, 0.1824, 0.25], ["Nb", "2f", 0.5, 0.6839, 0.25], ["O", "4g", 0.2361, 0.1144, 0.5927], ["O", "4g", 0.2815, 0.3938, 0.0622]], "relaxed_in": "r²SCAN", "starting_structure": "a calculated one from the Materials Project"}, "ground_state": {"method": "r²SCAN", "program": "our DFT code", "energy_above_hull_meV_per_atom": 0, "magnetic_order": "none"}, "run_times": {"this_property": ["Our DFT code, r²SCAN single point with Bader charges (12 atoms, 300 k-points): 28 s on 4 vCPUs (Intel Xeon)."]}}